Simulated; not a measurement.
{"formula": "MgCdTe2", "space_group": "P3m1", "property": "point defect", "of": {"defect": "Al on Mg's site"}, "method": {"name": "r²SCAN+rVV10 supercell at one k-point, searched from several starting structures in PBEsol, corrected for its size, and set against HSE06's band edges", "program": "VASP 6.6.1, with our DFT code for the band edges and the permittivity, and pydefect 0.10.1 for the correction", "known_error": "Twenty donors' levels were 0.15 eV from measured ones on average, but the seven deeper than 0.1 eV were 0.4 off and the worst 1.4; formation energies were 0.5 eV off for Schottky and Frenkel pairs, nearly all in halides, and a like calculation of neutral oxygen vacancies was 0.8 eV off."}, "notes": ["Charges from +1 to −1 were calculated, in a supercell of 48 atoms whose images lie 11.8 Å apart. There, at one mean-value k-point, away from Γ, VASP relaxed twelve defect structures with PBEsol, and then, with r²SCAN+rVV10, the best at each charge that the defect held. A relaxation stops, often at its first step in the second functional, once it is predicted to gain under 4 meV more in the first or 8 meV in the second, and that gain is counted. One that runs out of steps may have up to 50 meV left. The size correction (after Kumagai and Oba) uses a static permittivity of 8.5 to 8.7 by axis.", "Only the nearest neighbours are listed, so longer bonds may be left out.", "The remaining notes are on the crystal's structure and ground state.", "The gap in r²SCAN+rVV10 is typically 20 to 30% too narrow, by our tests.", "With spin–orbit coupling a gap in r²SCAN+rVV10 is usually too narrow, so it needn't be nearer the real one than the gap without."], "caution": "Some of these results are doubtful; see the notes after them.", "values": {"host_band_gap_eV": 2.22, "stable_charges": [1, 0], "transition_levels": [{"charges": "+1/0", "above_valence_band_eV": 2.19, "below_conduction_band_eV": 0.03, "kind": "shallow donor"}], "formation_energy_with_fermi_level_at_valence_band_top_eV": {"+1": -1.02, "0": 1.17, "-1": 3.45}, "formation_energy_with_fermi_level_in_mid_gap_eV": 0.09, "growth_for_these_energies": {"favours_the_defect": "most", "chemical_potentials_from_elements_at_0_K_eV": {"Al": 0.0, "Mg": -1.11}, "in_equilibrium_with": ["elemental Al", "solid CdTe from the Materials Project", "solid MgTe from the Materials Project", "solid CdAl₂Te₄ from the Materials Project"]}}, "structure": {"cell": {"a": 4.584, "c": 7.483}, "sites": [["Mg", "1a", 0, 0, 0], ["Cd", "1b", "1/3", "2/3", 0.4951], ["Te", "1a", 0, 0, 0.6266], ["Te", "1b", "1/3", "2/3", 0.1175]], "relaxed_in": "r²SCAN+rVV10", "starting_structure": "a calculated one from the Alexandria database"}, "ground_state": {"method": "r²SCAN+rVV10", "program": "our DFT code", "energy_above_hull_meV_per_atom": 4, "magnetic_order": "none"}, "notes_on_the_results": {"notes": ["Aligned by the mean electrostatic potential, HSE06's valence-band top lies 0.24 eV below r²SCAN+rVV10's, and its conduction-band bottom 0.14 eV above r²SCAN+rVV10's, whose gap is 1.84 eV with the supercell's settings. These values leave out spin–orbit coupling, which narrows the ground state's gap by 0.25 eV. Unless it is said below, a deep level stays put while those edges move, so its depth changes by that edge's shift.", "The level (+1/0) is shallow: no deeper state of its electron was found by a search that began in PBEsol, and a hydrogen-like model with a calculated band mass of 0.15 free-electron masses binds it by roughly 0.029 eV. No negative state was found to be stable in the gap (though the crossing (+1/−1) lies only 0.01 eV inside the conduction band).", "At a charge of +1, it has 4 Te at 2.66 Å, where Mg had 4 Te at 2.79 Å.", "At a charge of −1 it or the atoms near it can rearrange, but the best such structure that was found misses being stable by 0.06 eV where it comes nearest: it has 3 Te at 2.79 to 2.87 Å and 2 Mg at 3.13 Å, where Mg had 4 Te at 2.79 Å (of which 1 Te is now 4.57 Å away), and lies 2.1 Å off the site.", "These energies put the crystal 4 meV per atom above its competing phases of other formulas, which is within the functional's error, so it is taken as level with them, which narrows the chemical potentials' range or fixes them.", "With the Fermi level less than 1.02 eV above the valence-band top its energy is below zero, so it would form until it had pushed the Fermi level back.", "Another form of this crystal is 1 meV per atom lower, so this one may be unstable to a distortion that this supercell can't hold."]}, "run_times": {"this_property": ["Our DFT code, r²SCAN single point, 2 runs (4 atoms): 5 s (75 k-points) and 7 s (320 k-points) on 4 vCPUs (AMD EPYC).", "Our DFT code, r²SCAN single point with band energies, 3 runs (4 atoms): from 5 s (75 k-points, bands at 7 k-points) to 9 s (75 k-points, bands at 68 k-points) on 4 vCPUs (AMD EPYC), summing to 22 s.", "Our DFT code, HSE06 single point with band energies (4 atoms, 75 k-points, bands at 1 k-point): 17 s on 16 vCPUs (AMD EPYC).", "Our DFT code, r²SCAN DFPT Γ-point phonons, permittivity and Born charges with their ground state (4 atoms, 144 k-points, further k-points of its own for the field's response): 69 s on 4 vCPUs (AMD EPYC).", "pydefect, finite-size charge corrections, 17 runs: 2 to 3 s each on 4 vCPUs, summing to 37 s.", "Its runs, timed or not, include those on the perfect crystal, and any on an element, but not those behind its hull of competing phases."]}}